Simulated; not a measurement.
{"formula": "Tl2Rh2SnS6", "space_group": "P-31m", "property": "refractive index and optical absorption", "method": {"name": "r²SCAN by independent particles, moved to HSE06's gap, without excitons, local fields, phonons or spin–orbit coupling", "program": "dft", "known_error": "In our tests on 54 crystals with direct gaps over 1.2 eV, it missed the refractive index measured below the gap by 3% on average, while Abbe numbers were about a quarter too high, and absorption near the edge was often only half the measured."}, "notes": ["If p, d or f levels of Tl form a band edge, spin–orbit coupling mixes them, which can brighten a weak or forbidden transition, though not one that parity forbids.", "The onsets share the error of HSE06's gap. In our tests on 13 compounds of Ru, Rh or Os without moments, to which it gave under 2.3 eV, HSE06's gap was always wider than the measured one, by 0.35 eV on average.", "Coordinates of k are in the reciprocal axes of the conventional cell."], "caution": "Some of these results are doubtful; see the notes after them.", "structure": {"cell": {"a": 6.298, "c": 7.497}, "sites": [["Tl", "2c", "1/3", "2/3", 0], ["Rh", "2d", "1/3", "2/3", 0.5], ["Sn", "1b", 0, 0, 0.5], ["S", "6k", 0.3536, 0, 0.3308]], "relaxed_in": "r²SCAN", "starting_structure": "a calculated one from the Open Quantum Materials Database"}, "values": {"refractive_index_at_long_wavelengths": 3.08, "electronic_permittivity": 9.47, "refractive_index_at_589_nm": 3.82, "refractive_index_at_589_nm_by_polarisation": {"across c": 3.81, "along c": 3.85}, "birefringence_at_long_wavelengths": 0.132, "birefringence_at_589_nm": 0.043, "abbe_number": null, "onset_of_direct_absorption_at_1_per_μm_eV": 1.99, "onset_above_band_gap_eV": 0.94, "onset_of_direct_absorption_at_10_per_μm_eV": 2.34, "direct_absorption_at_589_nm_per_μm": 3.2, "efficiency_of_an_ideal_solar_cell_0.5_μm_thick_by_direct_absorption_percent": 14.4}, "ground_state": {"method": "r²SCAN", "program": "dft", "energy_above_hull_meV_per_atom": 0, "magnetic_order": "none"}, "notes_on_the_results": {"notes": ["Every transition is moved up by 0.50 eV, which makes the least direct gap 1.35 eV, as in HSE06. The band gap in HSE06 is 1.06 eV, and without phonons nothing is absorbed between the two.", "The transition across r²SCAN's least direct gap, at a point near k = (0.34, 0.3, 0.32), is weak: its Kane energy 2|p|²/m is 0.04 eV, as a mean over polarisations (0.05 across c and 0.00 along c). The first transition at that point whose mean Kane energy is 1 eV or more lies 1.38 eV higher.", "Direct absorption that is under 1 per μm, but can still matter in a thick piece, begins at the least direct gap of 1.35 eV.", "The polarisations' onsets lie close together: their spread, from where one reaches 1 per μm to where all do, is 0.05 eV.", "Up to 8 eV, the mean ε₂, smoothed by 0.1 eV, has peaks of 14 at 3.6 eV and 6.3 at 6.9 eV.", "Light of 589 nm lies above the direct gap, so the index there is the real part of a complex one, which we haven't tested and which can change fast with the wavelength. The mean index rises by 0.4521 from 656 to 486 nm, for an Abbe number of 6.2, which doesn't count, since the crystal absorbs at or near those wavelengths.", "Sunlight (AM1.5G) offers 45.3 mA/cm² above the band gap of 1.06 eV, of which a film 500 nm thick on a mirror, with no reflection at its front, absorbs 21.0 by direct transitions. With only the radiative loss of a perfect absorber with that gap, a film's efficiency would be 14.4%.", "Spin–orbit coupling, which is left out, narrows the least direct gap by 0.08 eV, and may move the onsets by as much.", "The remaining notes are on the crystal's structure and ground state.", "Without spin–orbit coupling, a narrow gap in r²SCAN of a compound of Sb, Te, Hg or Tl can be too wide as well as too narrow."]}, "run_times": {"this_property": ["HSE06 single point with band energies (11 atoms, 81 k-points, bands at 6 k-points): 33 s on 16 vCPUs (Intel Xeon).", "HSE06 single point (11 atoms, 81 k-points): 9 s on 16 vCPUs (AMD EPYC).", "r²SCAN single point with independent-particle optics (11 atoms, 150 k-points, 75-point k-mesh for the optics, 113 bands, k·p interpolation between the k-points): 39 s on 4 vCPUs (AMD EPYC).", "r²SCAN single point with independent-particle optics (11 atoms, 150 k-points, 1 k-point for the optics, 27 empty bands): 13 s on 4 vCPUs (AMD EPYC).", "Together these used 15 vCPU-minutes."]}}